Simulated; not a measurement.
{"formula": "Rb2Ag(BF4)F2", "space_group": "P1", "property": "band gap", "method": {"name": "HSE06, without phonons or spin–orbit coupling, but for the values that name the coupling", "program": "dft"}, "notes": ["Coordinates of k are in the reciprocal axes of the conventional cell."], "structure": {"cell": {"a": 5.088, "b": 5.557, "c": 6.906, "alpha": 68.96, "beta": 70.57, "gamma": 89.61}, "sites": [["Rb", "1a", 0, 0, 0], ["Rb", "1a", 0.4793, 0.4479, 0.084], ["Ag", "1a", 0.2331, 0.7228, 0.5442], ["B", "1a", 0.6849, 0.1836, 0.5708], ["F", "1a", 0.0725, 0.5506, 0.8935], ["F", "1a", 0.4137, 0.8956, 0.1947], ["F", "1a", 0.4147, 0.2157, 0.5578], ["F", "1a", 0.6882, 0.9243, 0.6996], ["F", "1a", 0.7457, 0.3442, 0.6708], ["F", "1a", 0.8809, 0.25, 0.3562]], "relaxed_in": "r²SCAN", "starting_structure": "a calculated one from the Alexandria database"}, "values": {"band_gap_eV": 5.02, "gap_type": "indirect", "valence_top_at": "zone-boundary point k = (0.5, 0.5, 0.5)", "conduction_bottom_at": "Γ", "least_direct_gap_eV": 5.21, "least_direct_gap_at": "Γ", "band_gap_with_spin_orbit_eV": 4.98}, "ground_state": {"method": "r²SCAN", "program": "dft", "energy_above_hull_meV_per_atom": 34, "band_gap_eV": 3.71, "magnetic_order": "none"}, "notes_on_the_results": {"notes": ["The gap with spin–orbit coupling is HSE06's, less the 0.04 eV that the coupling takes from the gap in r²SCAN on this structure."], "on_the_method": {"known_error": "In our tests on ten ionic halides to which it gave 4 to 6 eV, HSE06 was 1.1 to 2.6 eV narrower than the measured band gap."}}, "run_times": {"this_property": ["HSE06 single point with band energies (10 atoms, 36 k-points, bands at 6 k-points): 17 s on 16 vCPUs (AMD EPYC).", "r²SCAN+SOC single point with band energies (10 atoms, 60 k-points, with a search for the band edges over many further k-points): 40 s on 16 vCPUs (Intel Xeon).", "Together these used 15 vCPU-minutes.", "Of these, the runs added for a study of the band edges with spin–orbit coupling (methods run: r²SCAN+SOC) used 11 vCPU-minutes.", "A calculation may also rest on runs that weren't added for it."]}}